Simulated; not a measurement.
{"formula": "Mg4ZnSe5", "space_group": "R3m", "property": "electronic permittivity and Born charges", "method": {"name": "HSE06 perturbation theory, with the ions held, on the structure from r²SCAN+rVV10", "program": "dft", "known_error": "In our tests of HSE06 on 19 crystals without moments, the electronic permittivity was typically 2% from the measured one, and at worst 35% too low."}, "notes": ["Those differ slightly, which adds to the error of any difference between the runs, and can by itself fail a check.", "The indices and the reflectance, at normal incidence, hold well below the gap and above the vibrations, and the polarisability is by Clausius and Mossotti's relation. A single permittivity is a mean over directions, and the single index and the reflectance follow from the mean electronic permittivity. The principal indices are listed lowest first, and the birefringence is their spread.", "Tensors have x along a and y in the plane of a and b, and a Born tensor is that of the atom at its site's listed position, with a row for each direction of the field. An element's sites are numbered in the structure's order.", "The structure's stability wasn't tested in HSE06.", "The remaining notes are on the crystal's structure and ground state.", "The gap in r²SCAN+rVV10 is typically 20 to 30% too narrow, by our tests."], "caution": "Some of these results are doubtful; see the notes after them.", "structure": {"cell": {"a": 4.146, "c": 50.966}, "sites": [["Mg", "3a", 0, 0, 0], ["Mg", "3a", 0, 0, 0.1979], ["Mg", "3a", 0, 0, 0.4011], ["Mg", "3a", 0, 0, 0.5989], ["Zn", "3a", 0, 0, 0.7994], ["Se", "3a", 0, 0, 0.1475], ["Se", "3a", 0, 0, 0.3508], ["Se", "3a", 0, 0, 0.5486], ["Se", "3a", 0, 0, 0.7514], ["Se", "3a", 0, 0, 0.9497]], "relaxed_in": "r²SCAN+rVV10", "starting_structure": "a calculated one from the Alexandria database"}, "values": {"electronic_permittivity": 4.57, "refractive_index": 2.14, "principal_refractive_indices": [2.122, 2.146, 2.146], "birefringence": 0.024, "reflectance_below_the_gap": 0.132, "electronic_polarisability_Å3_per_formula_unit": 32.8, "electronic_permittivity_tensor": [[4.6, 0, 0], [0, 4.6, 0], [0, 0, 4.5]], "born_charges_e": [{"site": "Mg1", "mean": 1.93, "tensor": [[1.88, 0, 0], [0, 1.88, 0], [0, 0, 2.02]]}, {"site": "Mg2", "mean": 1.89, "tensor": [[1.86, 0, 0], [0, 1.86, 0], [0, 0, 1.95]]}, {"site": "Mg3", "mean": 1.9, "tensor": [[1.87, 0, 0], [0, 1.87, 0], [0, 0, 1.94]]}, {"site": "Mg4", "mean": 1.92, "tensor": [[1.88, 0, 0], [0, 1.88, 0], [0, 0, 2.02]]}, {"site": "Zn", "mean": 2.03, "tensor": [[2.2, 0, 0], [0, 2.2, 0], [0, 0, 1.68]]}, {"site": "Se1", "mean": -2.03, "tensor": [[-2.22, 0, 0], [0, -2.22, 0], [0, 0, -1.64]]}, {"site": "Se2", "mean": -1.93, "tensor": [[-1.89, 0, 0], [0, -1.89, 0], [0, 0, -2.01]]}, {"site": "Se3", "mean": -1.93, "tensor": [[-1.88, 0, 0], [0, -1.88, 0], [0, 0, -2.02]]}, {"site": "Se4", "mean": -1.85, "tensor": [[-1.82, 0, 0], [0, -1.82, 0], [0, 0, -1.92]]}, {"site": "Se5", "mean": -1.93, "tensor": [[-1.88, 0, 0], [0, -1.88, 0], [0, 0, -2.02]]}]}, "ground_state": {"method": "r²SCAN+rVV10", "program": "dft", "energy_above_hull_meV_per_atom": 30, "magnetic_order": "none"}, "notes_on_the_results": {"notes": ["The field's k-mesh was a little too coarse. So HSE06's response is corrected by two thirds of the change that r²SCAN shows from that mesh to a converged one, since HSE06's electronic permittivity changed by about that share in our tests. Uncorrected, the mean electronic permittivity is 4.50."]}, "run_times": {"this_property": ["HSE06 single point (10 atoms, 25 k-points): 18 s on 16 vCPUs (AMD EPYC).", "HSE06 DFPT permittivity and Born charges with their ground state (10 atoms, 25 k-points): 8.6 min on 16 vCPUs (AMD EPYC).", "r²SCAN DFPT permittivity and Born charges with their ground state (10 atoms, 25 k-points): 2.5 min on 4 vCPUs (Intel Xeon).", "r²SCAN DFPT permittivity and Born charges with their ground state (10 atoms, 100 k-points, 100-point k-mesh for the density and further k-points of its own for the field's response): 2.4 min on 4 vCPUs (Intel Xeon Platinum 8488C).", "Together these used 2.7 vCPU-hours."]}}